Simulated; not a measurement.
{"series": "Fe on Al's site in AlN, at each charge, as a scatterer of heat", "what_changes": "the charge", "about": "These values are gathered from the members' own records, and the series may have further members that aren't given here. A pair of members is compared in the methods that have both. The methods disagree on it if two put it in opposite orders, each by more than any stated margin, and it's otherwise too close to tell if one is within that margin. Signs are counted likewise. A percentage is null where the mean size is within the margin. Agreement between methods doesn't show that they're right.", "quantities": [{"quantity": "the thermal resistivity that 1e20 defects per cm³ add at 300 K, in m K/kW", "methods_and_checks": ["Each value is from VASP's force constants in that method, our T-matrix for one defect, and phono3py's Boltzmann equation, with our own sum over the three lowest branches. HSE06 and PBEsol take part of their force constants from r²SCAN, so the three aren't independent. Scattering by free carriers is left out, and for dopants that give them the measured added resistivity is typically four times r²SCAN's. For other impurities r²SCAN's is typically off by a factor of 1.6, either way. Both missed our pass mark of 1.5. Defects nearly always lower the conductivity, so the tally of signs says little here."], "members": [{"member": "a charge of +2", "note": "It's rough in r²SCAN, for a reason that its own record gives.", "r²SCAN": 5.67}, {"member": "a charge of +1", "note": "It's rough in PBEsol, for a reason that its own record gives.", "r²SCAN": 3.85, "HSE06": 3.45, "PBEsol": 5.13}, {"member": "a charge of 0", "r²SCAN": 2.25, "HSE06": 2.16, "PBEsol": 2.53}, {"member": "a charge of −1", "r²SCAN": 3.8}], "agreement": {"all methods": {"on_each_member's_sign": {"agree": 2, "disagree": 0}, "on_each_pair's_order": {"agree": 1, "disagree": 0}}, "HSE06 against r²SCAN": {"on_each_member's_sign": {"agree": 2, "disagree": 0}, "on_each_pair's_order": {"agree": 1, "disagree": 0}, "mean_difference": -0.245, "mean_absolute_difference_as_percent_of_the_mean_size": 8.0, "mean_absolute_difference_in_changes_between_members_as_percent_of_their_mean_size": 19.4}, "PBEsol against r²SCAN": {"on_each_member's_sign": {"agree": 2, "disagree": 0}, "on_each_pair's_order": {"agree": 1, "disagree": 0}, "mean_difference": 0.78, "mean_absolute_difference_as_percent_of_the_mean_size": 25.6, "mean_absolute_difference_in_changes_between_members_as_percent_of_their_mean_size": 62.5}}}, {"quantity": "the fall in the conductivity, as a mean over directions, at 300 K with 1e20 defects per cm³, in per cent", "methods_and_checks": ["Each value is from VASP's force constants in that method, our T-matrix for one defect, and phono3py's Boltzmann equation, with our own sum over the three lowest branches. HSE06 and PBEsol take part of their force constants from r²SCAN, so the three aren't independent. Scattering by free carriers is left out, and for dopants that give them the measured added resistivity is typically four times r²SCAN's. For other impurities r²SCAN's is typically off by a factor of 1.6, either way. Both missed our pass mark of 1.5. Defects nearly always lower the conductivity, so the tally of signs says little here."], "members": [{"member": "a charge of +2", "note": "It's rough in r²SCAN, for a reason that its own record gives.", "r²SCAN": 65.8}, {"member": "a charge of +1", "note": "It's rough in PBEsol, for a reason that its own record gives.", "r²SCAN": 56.6, "HSE06": 53.5, "PBEsol": 61.3}, {"member": "a charge of 0", "r²SCAN": 43.3, "HSE06": 42.0, "PBEsol": 43.8}, {"member": "a charge of −1", "r²SCAN": 56.3}], "agreement": {"margin": 1.0, "all methods": {"on_each_member's_sign": {"agree": 2, "disagree": 0}, "on_each_pair's_order": {"agree": 1, "disagree": 0}}, "HSE06 against r²SCAN": {"on_each_member's_sign": {"agree": 2, "disagree": 0}, "on_each_pair's_order": {"agree": 1, "disagree": 0}, "mean_difference": -2.2, "mean_absolute_difference_as_percent_of_the_mean_size": 4.4, "mean_absolute_difference_in_changes_between_members_as_percent_of_their_mean_size": 13.5}, "PBEsol against r²SCAN": {"on_each_member's_sign": {"agree": 2, "disagree": 0}, "on_each_pair's_order": {"agree": 1, "disagree": 0}, "mean_difference": 2.6, "mean_absolute_difference_as_percent_of_the_mean_size": 5.2, "mean_absolute_difference_in_changes_between_members_as_percent_of_their_mean_size": 31.6}}}, {"quantity": "the guest's mean stiffness against being moved alone, as a change in per cent from that of the atom that it replaces", "methods_and_checks": ["Each value is from VASP's force constants in that method, our T-matrix for one defect, and phono3py's Boltzmann equation, with our own sum over the three lowest branches. HSE06 and PBEsol take part of their force constants from r²SCAN, so the three aren't independent. Scattering by free carriers is left out, and for dopants that give them the measured added resistivity is typically four times r²SCAN's. For other impurities r²SCAN's is typically off by a factor of 1.6, either way. Both missed our pass mark of 1.5."], "members": [{"member": "a charge of +2", "note": "It's rough in r²SCAN, for a reason that its own record gives.", "r²SCAN": 11.0}, {"member": "a charge of +1", "note": "It's rough in PBEsol, for a reason that its own record gives.", "r²SCAN": -8.0, "HSE06": -7.0, "PBEsol": -7.0}, {"member": "a charge of 0", "r²SCAN": -16.0, "HSE06": -12.0, "PBEsol": -18.0}, {"member": "a charge of −1", "r²SCAN": -55.0}], "agreement": {"margin": 2.0, "all methods": {"on_each_member's_sign": {"agree": 2, "disagree": 0}, "on_each_pair's_order": {"agree": 1, "disagree": 0}}, "HSE06 against r²SCAN": {"on_each_member's_sign": {"agree": 2, "disagree": 0}, "on_each_pair's_order": {"agree": 1, "disagree": 0}, "mean_difference": 2.5, "mean_absolute_difference_as_percent_of_the_mean_size": 20.8, "mean_absolute_difference_in_changes_between_members_as_percent_of_their_mean_size": 37.5}, "PBEsol against r²SCAN": {"on_each_member's_sign": {"agree": 2, "disagree": 0}, "on_each_pair's_order": {"agree": 1, "disagree": 0}, "mean_difference": -0.5, "mean_absolute_difference_as_percent_of_the_mean_size": 12.5, "mean_absolute_difference_in_changes_between_members_as_percent_of_their_mean_size": 37.5}}}]}